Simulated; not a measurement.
{"formula": "SrCaNiGa", "space_group": "R3m", "property": "optical response and colour of a metal", "method": {"name": "r²SCAN+rVV10", "program": "dft", "known_error": "In our tests on 21 metals, its reflectance near 633 nm missed the measured one by 4 percentage points in the median, but by 19 to 28 in copper, TiN and AuAl₂, and in an earlier test by 38 in VN."}, "notes": ["The spectrum is that of independent particles, without local fields or spin–orbit coupling. The free electrons' damping isn't calculated, but taken as 0.1 eV. The transitions between bands are smeared by 0.1 eV, and their lifetimes, which would smooth peaks and dips, are left out.", "A reflectance is a flat surface's at normal incidence, and the colour is that of its mirror reflection in daylight. They and ε are means over polarisations. The film is free-standing and has that mean ε, and the sunlight is AM1.5G. The sphere is far smaller than the wavelength, and a value for a range is a mean over photon energy.", "Local fields would change ε most for light polarised perpendicular to its layers.", "The lowest plasmon is taken as the first energy at which ε₁ rises through zero with an ε₂ under 2, or under 5 if that zero is sharp. The strongest peak of energy loss can lie far higher."], "values": {"unscreened_plasma_energy_of_free_electrons_eV": 4.23, "least_unscreened_plasma_energy_over_polarisations_eV": 3.42, "polarisation_of_plasmon_and_onset": "across c", "lowest_plasmon_eV": 4.77, "interband_onset_eV": null, "width_of_clear_window_above_plasmon_eV": 0.0, "reflectance_percent": {"450 nm": 50, "550 nm": 60, "633 nm": 62, "650 nm": 62}, "permittivity_at_633_nm": {"ε1": -7.7, "ε2": 8.2}, "interband_ε2": {"0.5 eV": 63, "0.75 eV": 21, "1 eV": 15, "1.25 eV": 16, "1.5 eV": 12, "2 eV": 7.9, "3 eV": 4.2, "5 eV": 2.5}, "plasmonic_quality_−ε1/ε2_at_633_nm": 0.94, "colour_CIELAB": {"L*": 82, "a*": -3, "b*": 7, "C*": 8}, "sunlight_absorbed_by_an_opaque_piece_percent": 35, "daylight_through_a_10_nm_film_percent": 49, "width_of_hyperbolic_range_eV": 0.0, "absorption_of_a_small_sphere_in_water_um2_per_um3": {"400 to 700 nm": 41, "700 to 1350 nm": 8.8}, "mean_interband_ε2_from_800_to_2500_nm": 21}, "structure": {"cell": {"a": 4.169, "c": 23.145}, "sites": [["Sr", "3a", 0, 0, 0], ["Ca", "3a", 0, 0, 0.1726], ["Ni", "3a", 0, 0, 0.4247], ["Ga", "3a", 0, 0, 0.7586]], "relaxed_in": "r²SCAN+rVV10", "starting_structure": "a calculated one from the Alexandria database"}, "ground_state": {"method": "r²SCAN+rVV10", "program": "dft", "energy_above_hull_meV_per_atom": 62, "magnetic_order": "none"}, "notes_on_the_results": {"notes": ["The free electrons' plasma energy is 4.23 eV (4.6 across c and 3.4 along c). The plasmon is given for light polarised across c, where the crystal conducts best. With the transitions between bands, the lowest plasmon lies at 4.77 eV, where that polarisation's ε₁ rises through zero and ε₂, with the free electrons' part, is 1.6. By axis, the lowest plasmons are: 4.77 eV across c and 3.34 eV (a zero at 2.23 eV is too damped) along c.", "Up to 8 eV, the mean ε₂ of the transitions between bands has local peaks of 3.7 at 3.7 eV and 2.9 at 7.2 eV. For light polarised across c, the ε₂ of the transitions between bands is already over 1 at 0.3 eV, the lowest energy that is looked at, so no onset is given. It is over 1 at the plasmon, so no clear window, in which it would stay under 1, opens there.", "At 633 nm, by axis, ε is −11 + 8.9i across c and −1.7 + 7.0i along c. Depending on the polarisation, it reflects 71% across c and 43% along c, a contrast of 28 points.", "Between 0.5 and 5 eV, a small sphere of it in water absorbs with its most prominent peak at 3.96 eV, where its cross-section for each volume is 137 μm² per μm³ and ε is −2.8 + 2.0i for the polarisation that absorbs most. The sphere's plasmon needs ε₁ near −3.5 and a small ε₂.", "From 3.35 eV to 4.44 eV, ε₁ is negative for one polarisation and positive for another, and that is the widest of several such stretches. But to count as hyperbolic it has to be larger in size than ε₂ in both, and no such range is 0.05 eV wide. Within that stretch it comes nearest at 3.80 eV, where ε is −3.2 + 3.5i across c and 1.8 + 3.8i along c."]}, "run_times": {"this_property": ["r²SCAN+rVV10 single point with independent-particle optics (4 atoms, 578 k-points, 289-point k-mesh for the optics, 74 bands, k·p interpolation between the k-points): 50 s on 4 vCPUs (AMD EPYC)."]}}